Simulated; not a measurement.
{"formula": "Ba4PuN5", "space_group": "I4", "property": "effective masses", "method": {"name": "r²SCAN without spin–orbit coupling or phonons, as the bare bands' conductivity masses, averaged over each edge's carriers at 300 K", "program": "The DFT code and BoltzTraP2 26.3.1", "known_error": "We have no test on magnets or on bands as narrow as its electrons', whose masses depend strongly on the functional, and whose real carriers often hop as small polarons."}, "notes": ["A carrier's mass is the harmonic mean over directions.", "The distance to the next band is the least at one k-point, among the states within 0.1 eV of the edge.", "The masses are averaged over magnetic domains.", "The moments are held in their order, which a real crystal may have lost at 300 K. Another order, even of nearly the same energy, can halve or double a heavy mass.", "Values are capped at 50 mₑ. A heavier mass is only rough, and the interpolation's noise can make it far too light.", "In reality an actinide's 5f bands are much changed by spin–orbit coupling and by correlation, which are left out, so the figures for any edge that is made of them are only a rough guide.", "The remaining notes are on the crystal's structure and ground state.", "A partly filled 5f shell has several states in r²SCAN, and a calculation can end in one that is up to 0.1 eV per atom above the lowest, with another gap and another ranking of the magnetic orders.", "r²SCAN puts the filled 5f levels of plutonium too high and the empty ones too low, so the real gap may be much wider than r²SCAN's.", "The ground state's two gaps alone don't show whether spin–orbit coupling has inverted the bands.", "With spin–orbit coupling a gap in r²SCAN is usually too narrow, unless the bands are inverted, so it needn't be nearer the real one than the gap without.", "r²SCAN can choose the wrong magnetic order, or give one to a crystal that really has none."], "caution": "Some of these results are doubtful; see the notes after them.", "values": {"electron_mass_mₑ": 14, "electron_masses_by_direction_mₑ": {"in the ab plane": "over 50", "along c": 5.3}, "electron_density_of_states_mass_mₑ": 14, "effective_density_of_conduction_states_at_300_K_per_cm3": 1.3e+21, "distance_to_the_next_conduction_band_of_its_spin_eV": 0.12, "hole_mass_mₑ": 1.1, "hole_masses_by_direction_mₑ": {"in the ab plane": 0.88, "along c": 1.9}, "hole_density_of_states_mass_mₑ": 3.3, "effective_density_of_valence_states_at_300_K_per_cm3": 1.5e+20, "distance_to_the_next_valence_band_of_its_spin_eV": 0.19}, "structure": {"cell": {"a": 8.529, "c": 5.565}, "sites": [["Ba", "8c", 0.1027, 0.2948, 0], ["Pu", "2a", 0, 0, 0.4856], ["N", "2a", 0, 0, 0.0953], ["N", "8c", 0.0792, 0.2268, 0.5004]], "relaxed_in": "r²SCAN", "starting_structure": "a calculated one from the Alexandria database"}, "ground_state": {"method": "r²SCAN", "program": "dft", "energy_above_hull_meV_per_atom": 30, "magnetic_order": "antiferromagnetic"}, "notes_on_the_results": {"notes": ["Spin–orbit coupling, which is left out, takes much of r²SCAN's gap, so the real masses may be far from these, and even several times lighter.", "Electrons: 79 mₑ in the ab plane and 5.30 along c, with a harmonic mean of 14.0. Their density-of-states mass, with all bands and valleys, is 13.9 mₑ. At the edge's own wavevector, the next band of its spin lies 0.28 eV higher. Among the states within 0.1 eV of the edge, that vertical distance falls to about 0.12 eV.", "The gap of these bands, 0.81 eV, is well under HSE06's, 1.73, so their edges may be other states than the real ones, or have other shapes.", "The magnetic cell is twice as large as the crystal's primitive cell. That folds the bands, so the next band can be the same one, brought from another wavevector.", "The remaining notes are on the crystal's structure and ground state.", "The ground state's moments on plutonium are the spins alone, without the orbital moments that spin–orbit coupling brings. The real moments on plutonium, and their order, may be quite different, or they may vanish."]}, "run_times": {"this_property": ["r²SCAN single point with band energies, 6 runs (20 atoms, 128 k-points, spin-polarised): from 3.4 min (bands at 1 k-point) to 11 min (bands at 320 k-points) on 16 vCPUs (Intel Xeon), summing to 43 min.", "BoltzTraP2, band interpolation and Boltzmann transport (20 atoms, 18 bands, 602 irreducible k-points): 14 s on 4 vCPUs (AMD EPYC).", "Together these used 11 vCPU-hours."]}}